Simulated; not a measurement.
{"formula": "FeIn2TiO6", "space_group": "P1", "property": "altermagnetism and spin splitting", "method": {"name": "r²SCAN+U (U = 2.5 eV on Fe and 1.4 eV on Ti)", "program": "dft", "known_error": "Its classing of a given order agreed with a second analysis for all 137 antiferromagnets in our tests, so it is as sure as the calculated order and structure."}, "notes": ["The remaining notes are on the crystal's structure and ground state.", "In our tests on oxides, the gap in r²SCAN with a U missed measured ones by 0.5 eV on average, and was about as often too wide as too narrow.", "r²SCAN+U can choose the wrong magnetic order, or give one to a crystal that really has none."], "values": {"is_altermagnet": false, "largest_spin_moment_within_a_sphere_μB": 3.38}, "structure": {"cell": {"a": 5.312, "b": 5.335, "c": 5.616, "alpha": 91.2, "beta": 117.44, "gamma": 119.47}, "sites": [["Fe", "1a", 0, 0, 0], ["In", "1a", 0.4329, 0.714, 0.1531], ["In", "1a", 0.4328, 0.214, 0.6541], ["Ti", "1a", 0.0067, 0.5009, 0.5163], ["O", "1a", 0.1839, 0.7734, 0.3347], ["O", "1a", 0.1925, 0.8881, 0.8177], ["O", "1a", 0.4959, 0.6149, 0.8104], ["O", "1a", 0.5534, 0.4082, 0.332], ["O", "1a", 0.9224, 0.1402, 0.3225], ["O", "1a", 0.9236, 0.31, 0.8089]], "relaxed_in": "r²SCAN+U (U = 2.5 eV on Fe and 1.4 eV on Ti)", "starting_structure": "a calculated one from the Alexandria database"}, "ground_state": {"method": "r²SCAN+U", "program": "dft", "energy_above_hull_meV_per_atom": 52, "magnetic_order": "antiferromagnetic"}, "notes_on_the_results": {"notes": ["In the calculated order, spins are parallel out to 5.37 Å, and opposed in all of the Fe–Fe pairs at 5.62 Å and in all at 5.68 Å. The real crystal's pattern can be another.", "It isn't an altermagnet, since a translation takes one spin's atoms to the other's, which makes the two spins' bands the same at every k-point. None of the orders that were searched is one."]}}